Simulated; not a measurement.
{"series": "Ions by the loss of NH2 from SnF₃₋ₙ(NH2)ₙ, in the gas", "what_changes": "the number of F ligands that NH2 replaces, n", "about": "These values are gathered from the members' own records, and the series may have further members that aren't given here. A pair of members is compared in the methods that have both. The methods disagree on it if two put it in opposite orders, each by more than any stated margin, and it's otherwise too close to tell if one is within that margin. Signs are counted likewise. A percentage is null where the mean size is within the margin. Agreement between methods doesn't show that they're right.", "quantities": [{"quantity": "the threshold at 0 K of dissociative attachment, with the electron on what is lost, in eV", "methods_and_checks": ["A threshold is the least energy that an electron has to bring for the parts at rest, with no barrier or resonance calculated, and a negative one means that the step gives out energy. Single points in PySCF, in a triple-zeta basis with diffuse functions (quadruple zeta for CCSD(T)), on ωB97X-D3(BJ) structures, with a shared spin–orbit shift and, unless the value is vertical, zero-point energy. A member may never have been made. Each ion has the lowest form that any start reached. Other isomers weren't searched for, and may lie lower. Thresholds of attachment aren't checked against measurements."], "members": [{"member": "e⁻ + SnF2(NH2) → SnF2 + NH2⁻", "ωB97M-V": 0.36, "PBE0-D3(BJ)": 0.54, "r²SCAN-D4": 0.59, "B2GP-PLYP-D3(BJ)": 0.32, "CCSD(T)": 0.29}, {"member": "e⁻ + SnF(NH2)2 → SnF(NH2) + NH2⁻", "ωB97M-V": 0.44, "PBE0-D3(BJ)": 0.63, "r²SCAN-D4": 0.66, "B2GP-PLYP-D3(BJ)": 0.4, "CCSD(T)": 0.38}, {"member": "e⁻ + Sn(NH2)3 → Sn(NH2)2 + NH2⁻", "ωB97M-V": 0.55, "PBE0-D3(BJ)": 0.72, "r²SCAN-D4": 0.74, "B2GP-PLYP-D3(BJ)": 0.51, "CCSD(T)": 0.49}], "agreement": {"margin": 0.05, "all methods": {"on_each_member's_sign": {"agree": 3, "disagree": 0}, "on_each_pair's_order": {"agree": 3, "disagree": 0}}, "PBE0-D3(BJ) against ωB97M-V": {"on_each_member's_sign": {"agree": 3, "disagree": 0}, "on_each_pair's_order": {"agree": 3, "disagree": 0}, "mean_difference": 0.18, "mean_absolute_difference_as_percent_of_the_mean_size": 40.0, "mean_absolute_difference_in_changes_between_members_as_percent_of_their_mean_size": 10.5}, "r²SCAN-D4 against ωB97M-V": {"on_each_member's_sign": {"agree": 3, "disagree": 0}, "on_each_pair's_order": {"agree": 3, "disagree": 0}, "mean_difference": 0.213, "mean_absolute_difference_as_percent_of_the_mean_size": 47.4, "mean_absolute_difference_in_changes_between_members_as_percent_of_their_mean_size": 21.1}, "B2GP-PLYP-D3(BJ) against ωB97M-V": {"on_each_member's_sign": {"agree": 3, "disagree": 0}, "on_each_pair's_order": {"agree": 3, "disagree": 0}, "mean_difference": -0.04, "mean_absolute_difference_as_percent_of_the_mean_size": 8.9, "mean_absolute_difference_in_changes_between_members_as_percent_of_their_mean_size": 0.0}, "CCSD(T) against ωB97M-V": {"on_each_member's_sign": {"agree": 3, "disagree": 0}, "on_each_pair's_order": {"agree": 3, "disagree": 0}, "mean_difference": -0.0633, "mean_absolute_difference_as_percent_of_the_mean_size": 14.1, "mean_absolute_difference_in_changes_between_members_as_percent_of_their_mean_size": 5.3}}}, {"quantity": "the threshold at 0 K of dissociative ionisation, in eV", "methods_and_checks": ["A threshold is the least energy that an electron has to bring for the parts at rest, with no barrier or resonance calculated, and a negative one means that the step gives out energy. Single points in PySCF, in a triple-zeta basis with diffuse functions (quadruple zeta for CCSD(T)), on ωB97X-D3(BJ) structures, with a shared spin–orbit shift and, unless the value is vertical, zero-point energy. A member may never have been made. Each ion has the lowest form that any start reached. Other isomers weren't searched for, and may lie lower. The check that follows covers only the members that are marked as within it. On 16 measured thresholds of dissociative ionisation (of halomethanes, three hydrides and three carbonyls), ωB97M-V is off by a mean of 0.25 eV (2.1%), which passes the limit of 3% that was set beforehand, as do its trends."], "members": [{"member": "e⁻ + SnF2(NH2) → SnF2⁺ + NH2 + 2 e⁻", "ωB97M-V": 12.08, "PBE0-D3(BJ)": 12.03, "r²SCAN-D4": 12.01, "B2GP-PLYP-D3(BJ)": 12.09, "CCSD(T)": 12.16}, {"member": "e⁻ + SnF(NH2)2 → SnF(NH2)⁺ + NH2 + 2 e⁻", "ωB97M-V": 10.18, "PBE0-D3(BJ)": 10.15, "r²SCAN-D4": 10.17, "B2GP-PLYP-D3(BJ)": 10.09, "CCSD(T)": 10.22}, {"member": "e⁻ + Sn(NH2)3 → Sn(NH2)2⁺ + NH2 + 2 e⁻", "ωB97M-V": 9.71, "PBE0-D3(BJ)": 9.62, "r²SCAN-D4": 9.58, "B2GP-PLYP-D3(BJ)": 9.6, "CCSD(T)": 9.74}], "agreement": {"margin": 0.05, "all methods": {"on_each_member's_sign": {"agree": 3, "disagree": 0}, "on_each_pair's_order": {"agree": 3, "disagree": 0}}, "PBE0-D3(BJ) against ωB97M-V": {"on_each_member's_sign": {"agree": 3, "disagree": 0}, "on_each_pair's_order": {"agree": 3, "disagree": 0}, "mean_difference": -0.0567, "mean_absolute_difference_as_percent_of_the_mean_size": 0.5, "mean_absolute_difference_in_changes_between_members_as_percent_of_their_mean_size": 2.5}, "r²SCAN-D4 against ωB97M-V": {"on_each_member's_sign": {"agree": 3, "disagree": 0}, "on_each_pair's_order": {"agree": 3, "disagree": 0}, "mean_difference": -0.07, "mean_absolute_difference_as_percent_of_the_mean_size": 0.7, "mean_absolute_difference_in_changes_between_members_as_percent_of_their_mean_size": 5.1}, "B2GP-PLYP-D3(BJ) against ωB97M-V": {"on_each_member's_sign": {"agree": 3, "disagree": 0}, "on_each_pair's_order": {"agree": 3, "disagree": 0}, "mean_difference": -0.0633, "mean_absolute_difference_as_percent_of_the_mean_size": 0.7, "mean_absolute_difference_in_changes_between_members_as_percent_of_their_mean_size": 5.1}, "CCSD(T) against ωB97M-V": {"on_each_member's_sign": {"agree": 3, "disagree": 0}, "on_each_pair's_order": {"agree": 3, "disagree": 0}, "mean_difference": 0.05, "mean_absolute_difference_as_percent_of_the_mean_size": 0.5, "mean_absolute_difference_in_changes_between_members_as_percent_of_their_mean_size": 2.1}}}, {"quantity": "the threshold at 0 K of dissociative attachment, with the electron on what remains, in eV", "methods_and_checks": ["A threshold is the least energy that an electron has to bring for the parts at rest, with no barrier or resonance calculated, and a negative one means that the step gives out energy. Single points in PySCF, in a triple-zeta basis with diffuse functions (quadruple zeta for CCSD(T)), on ωB97X-D3(BJ) structures, with a shared spin–orbit shift and, unless the value is vertical, zero-point energy. A member may never have been made. Each ion has the lowest form that any start reached. Other isomers weren't searched for, and may lie lower. Thresholds of attachment aren't checked against measurements."], "members": [{"member": "e⁻ + SnF2(NH2) → SnF2⁻ + NH2", "ωB97M-V": -0.04, "PBE0-D3(BJ)": -0.04, "r²SCAN-D4": -0.04, "B2GP-PLYP-D3(BJ)": -0.08, "CCSD(T)": -0.05}, {"member": "e⁻ + SnF(NH2)2 → SnF(NH2)⁻ + NH2", "ωB97M-V": 0.57, "PBE0-D3(BJ)": 0.57, "r²SCAN-D4": 0.57, "B2GP-PLYP-D3(BJ)": 0.54, "CCSD(T)": 0.55}, {"member": "e⁻ + Sn(NH2)3 → Sn(NH2)2⁻ + NH2", "ωB97M-V": 1.15, "PBE0-D3(BJ)": 1.12, "r²SCAN-D4": 1.09, "B2GP-PLYP-D3(BJ)": 1.11, "CCSD(T)": 1.1}], "agreement": {"margin": 0.05, "all methods": {"on_each_member's_sign": {"agree": 2, "disagree": 0, "too_close_to_tell": 1}, "on_each_pair's_order": {"agree": 3, "disagree": 0}}, "PBE0-D3(BJ) against ωB97M-V": {"on_each_member's_sign": {"agree": 2, "disagree": 0, "too_close_to_tell": 1}, "on_each_pair's_order": {"agree": 3, "disagree": 0}, "mean_difference": -0.01, "mean_absolute_difference_as_percent_of_the_mean_size": 1.7, "mean_absolute_difference_in_changes_between_members_as_percent_of_their_mean_size": 2.5}, "r²SCAN-D4 against ωB97M-V": {"on_each_member's_sign": {"agree": 2, "disagree": 0, "too_close_to_tell": 1}, "on_each_pair's_order": {"agree": 3, "disagree": 0}, "mean_difference": -0.02, "mean_absolute_difference_as_percent_of_the_mean_size": 3.4, "mean_absolute_difference_in_changes_between_members_as_percent_of_their_mean_size": 5.0}, "B2GP-PLYP-D3(BJ) against ωB97M-V": {"on_each_member's_sign": {"agree": 2, "disagree": 0, "too_close_to_tell": 1}, "on_each_pair's_order": {"agree": 3, "disagree": 0}, "mean_difference": -0.0367, "mean_absolute_difference_as_percent_of_the_mean_size": 6.2, "mean_absolute_difference_in_changes_between_members_as_percent_of_their_mean_size": 0.8}, "CCSD(T) against ωB97M-V": {"on_each_member's_sign": {"agree": 2, "disagree": 0, "too_close_to_tell": 1}, "on_each_pair's_order": {"agree": 3, "disagree": 0}, "mean_difference": -0.0267, "mean_absolute_difference_as_percent_of_the_mean_size": 4.5, "mean_absolute_difference_in_changes_between_members_as_percent_of_their_mean_size": 3.4}}}]}